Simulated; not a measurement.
{"formula": "ZnTe", "space_group": "P6_3mc", "property": "self-trapping of a carrier as a small polaron", "of": {"carrier": "electron"}, "method": {"name": "r²SCAN+rVV10 supercell at one k-point, searched from several distortions in PBEsol, with the carrier's self-interaction avoided by taking its energy from an orbital of the distorted, neutral cell and its forces from a run with a twentieth of it", "program": "VASP 6.6.1, with our DFT code for the permittivities", "known_error": "In 34 cases in oxides and halides, of which only three were free holes, it agreed with measurement on whether a carrier traps itself."}, "notes": ["A starting distortion around a single atom was calculated for Zn, and for no other element.", "The values leave out spin–orbit coupling.", "The remaining notes are on the crystal's structure and ground state.", "A real form can lie above another if it is made at high pressure or temperature. DFT can also misrank two forms, as r²SCAN puts rutile above anatase, and hcp Co above bcc.", "The gap in r²SCAN+rVV10 is typically 20 to 30% too narrow, by our tests.", "With spin–orbit coupling a gap in r²SCAN+rVV10 is usually too narrow, so it needn't be nearer the real one than the gap without."], "structure": {"cell": {"a": 4.288, "c": 7.065}, "sites": [["Zn", "2b", "1/3", "2/3", 0], ["Te", "2b", "1/3", "2/3", 0.3732]], "relaxed_in": "r²SCAN+rVV10", "starting_structure": "a measured one from the Crystallography Open Database"}, "values": {"trapping_energy_eV": 0.0}, "ground_state": {"method": "r²SCAN+rVV10", "program": "our DFT code", "energy_above_hull_meV_per_atom": 6, "magnetic_order": "none"}, "notes_on_the_results": {"notes": ["The supercell has 48 atoms, and its images lie 11.1 Å apart. In that cell, at one mean-value k-point, away from Γ, VASP relaxed two starting distortions with PBEsol, in which none bound the electron, and then the likeliest of them with r²SCAN+rVV10. In r²SCAN+rVV10, at that k-point, the undistorted cell's lowest empty orbital is 64% on Zn and 36% on Te, counting only what lies within spheres about the atoms, which would miss much of it if it is s-like.", "No self-trapped electron was found. From the likeliest starting structure it spread too far to count as localised in both functionals, even when the forces that it exerts on the atoms were artificially increased. So the trapping energy is given as 0. A large polaron, wider than the cell, isn't ruled out.", "The remaining notes are on the crystal's structure and ground state.", "The crystal lies 6 meV per atom above another structure of this formula, a measured one (COD 1540181) in space group F-43m."]}, "run_times": {"this_property": ["Our DFT code, r²SCAN single point, 2 runs (4 atoms): 5 s (108 k-points) and 8 s (486 k-points) on 4 vCPUs (AMD EPYC).", "Our DFT code, r²SCAN single point with band energies, 2 runs (4 atoms, 108 k-points): 5 s (bands at 3 k-points) and 9 s (bands at 64 k-points) on 4 vCPUs (AMD EPYC).", "Our DFT code, r²SCAN DFPT Γ-point phonons, permittivity and Born charges with their ground state (4 atoms, 196 k-points, 600-point k-mesh for the density and further k-points of its own for the field's response): 79 s on 4 vCPUs (AMD EPYC).", "pydefect, finite-size charge corrections: 2 s on 4 vCPUs (AMD EPYC)."]}}